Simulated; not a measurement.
{"formula": "SrCa3Mg", "space_group": "Pm-3m", "property": "magnetic ground state among collinear orders", "method": {"name": "r²SCAN", "program": "dft", "known_error": "On metals with no moment on V to Ni or in an f shell in our tests, it told rightly whether a magnet has a net moment or is an antiferromagnet in 4 of 7, gave moments to 7 of 18 that have no magnetic order, and made weak magnets' moments several times too large. Its competing phases and elements may have used any of our builds. Put on one zero, their energies agreed within 0.13 meV per atom in nine of ten, but about one magnetic run in fifty ended in another state."}, "notes": ["The moments are spins alone, and a site's is that within a sphere whose radius is about 0.4 of its atom's shortest bond.", "A label such as Ca2 counts that element's sites, in the structure's order."], "caution": "Some of these results are doubtful; see the notes after them.", "structure": {"cell": {"a": 8.51}, "sites": [["Sr", "3c", 0, 0.5, 0.5], ["Ca", "1b", 0.5, 0.5, 0.5], ["Ca", "8g", 0.2218, 0.2218, 0.2218], ["Mg", "3d", 0.5, 0, 0]], "relaxed_in": "r²SCAN", "starting_structure": "a calculated one from the Alexandria database"}, "values": {"magnetic_order": "ferromagnetic", "kind_of_order_is_decided_in_this_method": true, "net_moment_μB_per_formula_unit": 0.35, "magnetisation_T": 0.02, "site_moments_μB": {"Ca2": 0.04, "Mg": 0.09}, "spin_polarisation_at_fermi_level_percent": -13, "list_of_orders": [{"order": "parallel spins", "energy_meV_per_magnetic_atom": 0}, {"order": "no moments", "energy_meV_per_magnetic_atom": 5.3}]}, "ground_state": {"method": "r²SCAN", "program": "dft", "energy_above_hull_meV_per_atom": 80}, "notes_on_the_results": {"notes": ["By their coarse meshes of k-points, the list's energies can be several meV off.", "The polarisation is averaged over about 0.1 eV, and is negative since it favours the minority spin.", "DFT often gives a metal weak moments that the real one lacks, so this one's may not be real.", "This is the lowest state found from four collinear starts. The list's distances and energies, per Mg, are from rougher runs with fewer k-points, on the structure relaxed from parallel spins. With the full k-points, and relaxed only where that promised a gain, the best other state lies 10.4 meV per Mg higher. Most of the moment lies outside the spheres of the atoms that count as magnetic, so these energies aren't couplings between those atoms' spins."]}}